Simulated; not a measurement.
{"formula": "BaCaTi2N4", "space_group": "P4mm", "property": "second-order optical susceptibility", "method": {"name": "r²SCAN perturbation theory to third order, for the electrons at low frequency with the ions held", "program": "The DFT code, with our own scripts for the figures over directions", "known_error": "In our tests on CdTe, ZnGeP₂, GaAs and ZnO, whose gaps in r²SCAN are under 1.5 eV, the largest entries were 1.2, 1.2, 1.35 and 3.2 times those measured with infrared light (ZnO's by Zu et al., arXiv:2304.14532), and a smaller entry was far rougher."}, "notes": ["The response has local fields but no excitons, and keeps r²SCAN's own gap, which is about 1.1 eV on its k-mesh, though a mesh can miss the band edges.", "d is half of χ⁽²⁾, in Voigt's notation with x, y and z along a, b and c. Symmetry, and Kleinman's at low frequency, gives the entries that aren't listed, and all change sign in the inverted crystal.", "A powder's d is Kurtz and Perry's root mean square over orientations, which ignores phase matching. The largest d is a size, without its sign."], "caution": "The crystal's structure or ground state is in some doubt; see the notes after the results.", "values": {"powder_d_pm_per_V": 18.0, "largest_d_with_pump_and_harmonic_polarised_alike_pm_per_V": 22.9, "light_polarised_for_that_d": "at θ = 27° from z, at any φ", "d_pm_per_V": {"d33": 22.3, "d31": 13.0}, "refractive_indices_for_light_polarised": {"across c": 2.828, "along c": 2.633}, "miller_ratio_pm_per_V": 0.062}, "structure": {"cell": {"a": 3.898, "c": 7.773}, "sites": [["Ba", "1a", 0, 0, 0], ["Ca", "1b", 0.5, 0.5, 0.3236], ["Ti", "1a", 0, 0, 0.5742], ["Ti", "1b", 0.5, 0.5, 0.744], ["N", "1a", 0, 0, 0.3398], ["N", "1b", 0.5, 0.5, 0.979], ["N", "2c", 0.5, 0, 0.6577]], "relaxed_in": "r²SCAN", "starting_structure": "a calculated one from the Open Quantum Materials Database"}, "ground_state": {"method": "r²SCAN", "program": "dft", "energy_above_hull_meV_per_atom": 49, "magnetic_order": "none"}, "notes_on_the_results": {"notes": ["Miller's ratio is the powder's d over the cube of the mean linear susceptibility. The run bounds its own numerical error at 0.03 pm/V in an entry of d.", "The remaining notes are on the crystal's structure and ground state.", "In a separate calculation of its elastic constants at 0 K, a strain lowered the structure's energy, so it came out mechanically unstable. These values are for it undistorted.", "At its size, the gap in r²SCAN is typically 20 to 40% too narrow, by our tests, and can be under half the real one."]}, "run_times": {"this_property": ["r²SCAN DFPT Raman tensors and χ⁽²⁾ with their ground state (8 atoms, 108 k-points, 726-point k-mesh for the density and further k-points of its own for the field's response): 2.2 min on 16 vCPUs (Intel Xeon)."]}}